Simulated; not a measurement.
{"formula": "KCa2BiCl8", "space_group": "P2/m", "property": "refractive index and optical absorption", "method": {"name": "r²SCAN with spin–orbit coupling, by independent particles, with the shift that would give HSE06's gap without the coupling, and without excitons, local fields or phonons", "program": "dft", "known_error": "In our tests it missed 15 measured gaps of compounds of Tl, Pb or Bi by 0.4 eV on average, mostly too low, and eight refractive indices were 4% too high."}, "notes": ["Each transition is smeared by 0.1 eV, which limits how well an onset is placed.", "The remaining notes are on the crystal's structure and ground state.", "Without spin–orbit coupling, the gap in r²SCAN+rVV10 of a compound of Pb, Bi or Po can be far wider than the real one, as it is in PbTe and Bi₂Te₃.", "With spin–orbit coupling a gap in r²SCAN+rVV10 is usually too narrow, so it needn't be nearer the real one than the gap without."], "structure": {"cell": {"a": 6.286, "b": 8.515, "c": 6.554, "beta": 90.15}, "sites": [["K", "1a", 0, 0, 0], ["Ca", "2l", 0.5, 0.2444, 0.5], ["Bi", "1b", 0, 0.5, 0], ["Cl", "2m", 0.2673, 0, 0.6308], ["Cl", "2n", 0.2564, 0.5, 0.6554], ["Cl", "4o", 0.2544, 0.2753, 0.1577]], "relaxed_in": "r²SCAN+rVV10", "starting_structure": "a calculated one from the Alexandria database"}, "values": {"refractive_index_at_long_wavelengths": 1.82, "electronic_permittivity": 3.31, "refractive_index_at_589_nm": 1.88, "refractive_index_at_589_nm_by_polarisation": {"at 24° from c": 1.87, "along b": 1.89, "at 24° from a": 1.89}, "birefringence_at_long_wavelengths": 0.022, "birefringence_at_589_nm": 0.021, "abbe_number": 17, "onset_of_direct_absorption_at_1_per_μm_eV": 3.71, "onset_above_band_gap_eV": 0.02, "onset_of_direct_absorption_at_10_per_μm_eV": 3.78, "direct_absorption_at_589_nm_per_μm": 0, "efficiency_of_an_ideal_solar_cell_0.5_μm_thick_by_direct_absorption_percent": 0.5}, "ground_state": {"method": "r²SCAN+rVV10", "program": "dft", "energy_above_hull_meV_per_atom": 52, "magnetic_order": "none"}, "notes_on_the_results": {"notes": ["Every transition is moved up by 0.56 eV, which without the coupling would make the least direct gap 4.60 eV, as in HSE06. The coupling narrows r²SCAN's least direct gap by 0.89 eV, to 3.15 eV, which the shift makes 3.71 eV. It narrows r²SCAN's band gap by 0.91 eV, and the same change turns the 4.60 eV in HSE06 into 3.69 eV.", "All polarisations reach 1 per μm together, at 3.71 eV.", "Up to 11 eV, the mean ε₂, smoothed by 0.1 eV, has 5 peaks, of which the lowest in energy and the most prominent are 2.2 at 4.0 eV, 2.9 at 5.5 eV, 2.9 at 6.1 eV and 3.2 at 7.6 eV.", "Without the coupling, by the same functional and shift, absorption would reach 1 per μm at 4.60 eV, which is at its band gap of 4.60 eV; the spread between polarisations would be 0.45 eV; the index at 589 nm would be 1.84; the Abbe number would be 25.0; a film's efficiency would be 0.0%."]}, "run_times": {"this_property": ["r²SCAN single point, 2 runs (12 atoms): 12 s (36 k-points) and 27 s (108 k-points) on 4 vCPUs (Intel Xeon).", "r²SCAN single point with band energies (12 atoms, 36 k-points, bands at 88 k-points): 16 s on 16 vCPUs (Intel Xeon).", "r²SCAN single point with band energies (12 atoms, 36 k-points, bands at 30 k-points): 23 s on 4 vCPUs (Intel Xeon).", "HSE06 single point with band energies (12 atoms, 16 k-points, bands at 7 k-points): 15 s on 16 vCPUs (Intel Xeon).", "r²SCAN+SOC single point with band energies (12 atoms, 36 k-points, with a search for the band edges over many further k-points): 20 s on 16 vCPUs (Intel Xeon).", "r²SCAN+SOC single point with independent-particle optics (12 atoms, 45 k-points, 1,215-point k-mesh for the optics, 244 bands): 12 min on 16 vCPUs (Intel Xeon).", "r²SCAN single point with independent-particle optics (12 atoms, 45 k-points, 1,215-point k-mesh for the optics, 122 bands): 72 s on 16 vCPUs (Intel Xeon).", "r²SCAN single point with independent-particle optics (12 atoms, 54 k-points, 122 bands, k·p interpolation between the k-points): 2.5 min on 4 vCPUs (Intel Xeon).", "Together these used 4.0 vCPU-hours."]}}